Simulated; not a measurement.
{"formula": "SnTa2O6", "space_group": "C2/c", "property": "point defect", "of": {"defect": "interstitial Ta"}, "method": {"name": "HSE06 supercell at one k-point, with the atoms held where r²SCAN left them after a search in PBEsol, and corrected for its size", "program": "VASP 6.6.1, with our DFT code for the band gap and the permittivities, and pydefect 0.10.1 for the correction", "known_error": "This sort of defect wasn't checked systematically, but donors' levels deeper than 0.1 eV were 0.3 eV from measured ones on average, and anion vacancies' 0.5 eV."}, "notes": ["Charges from +5 to −1 were calculated, in a supercell of 72 atoms whose images lie 10.4 Å apart. There, at one mean-value k-point, away from Γ, VASP relaxed 20 defect structures with PBEsol, and then, with r²SCAN, the best at each charge that the defect held. A relaxation stops, often at its first step in the second functional, once it is predicted to gain under 4 meV more in the first or 8 meV in the second, and that gain is counted. One that runs out of steps may have up to 50 meV left. The size correction (after Kumagai and Oba) uses a static permittivity of 21 to 123 by axis.", "Each charge's spin was chosen in PBEsol, at a k-point that splits degenerate levels, so a higher one may be the true one. Only its likeliest places were calculated, so a lower one may have been missed. Only the nearest neighbours are listed, so longer bonds may be left out.", "The remaining notes are on the crystal's structure and ground state.", "The gap in r²SCAN is typically 20 to 30% too narrow, by our tests."], "caution": "Some of these results are doubtful; see the notes after them.", "values": {"host_band_gap_eV": 3.03, "stable_charges": [5, 4, 3, 1, 0], "transition_levels": [{"charges": "+5/+4", "above_valence_band_eV": 1.83, "below_conduction_band_eV": 1.2}, {"charges": "+4/+3", "above_valence_band_eV": 1.91, "below_conduction_band_eV": 1.12}, {"charges": "+3/+1", "above_valence_band_eV": 2.41, "below_conduction_band_eV": 0.62}, {"charges": "+1/0", "above_valence_band_eV": 2.49, "below_conduction_band_eV": 0.55}]}, "structure": {"cell": {"a": 17.264, "b": 4.87, "c": 5.556, "beta": 91.38}, "sites": [["Sn", "4e", 0, 0.2289, 0.25], ["Ta", "8f", 0.1699, 0.2434, 0.6635], ["O", "8f", 0.073, 0.08, 0.5945], ["O", "8f", 0.1442, 0.4594, 0.928], ["O", "8f", 0.2188, 0.062, 0.3515]], "relaxed_in": "r²SCAN", "starting_structure": "a calculated one from the Materials Project"}, "ground_state": {"method": "r²SCAN", "program": "our DFT code", "energy_above_hull_meV_per_atom": 0, "magnetic_order": "none"}, "notes_on_the_results": {"notes": ["VASP then ran HSE06 on seven of the defect's structures and on the perfect cell, with the atoms held. Those are the states that were stable in r²SCAN or might become so, and the hybrid hasn't tested any other charge. The valence-band top is the perfect cell's highest level, moved by r²SCAN's step from its k-point to the true top, and the gap of 3.0 eV is HSE06's by our DFT code. These values leave out spin–orbit coupling, which narrows the ground state's gap by 0.05 eV.", "A carrier is widely spread in the hybrid. In so small a cell its exchange with itself and the size correction then make its level too deep, so that isn't settled.", "A charge of −1 isn't counted, since its last carriers are probably the band's own, which only so small a cell holds near the defect.", "As the Fermi level rises through the gap, the defect's charge seems to go from +5 to +4, then +3, then +1, then 0, then −1. (+5/+4) lies 1.83 eV above the valence-band top and 1.20 eV below the conduction-band bottom. (+4/+3) lies 1.91 eV above the valence-band top and 1.12 eV below the conduction-band bottom. (+3/+1) lies 2.41 eV above the valence-band top and 0.62 eV below the conduction-band bottom. It takes more than one electron at once (negative U), and there the charge +2 lies 0.14 eV higher. (+1/0) lies 2.49 eV above the valence-band top and 0.55 eV below the conduction-band bottom. (0/−1) isn't settled, and came out 2.82 eV above the valence-band top and 0.21 eV below the conduction-band bottom.", "Counting from the valence-band top, the study from r²SCAN's energies, in the same gap, has (+5/+4) at 1.79 eV; (+4/+3) at 1.96 eV; (+3/0) at 2.40 eV.", "At a charge of +3, it has 4 O at 1.85 to 2.10 Å, and one Sn atom has moved 1.0 Å away from it. At a charge of +4, with one unpaired electron and 55% of the atoms' spin on one Ta, it has 4 O at 1.85 to 2.14 Å, and 2 Sn atoms have moved 0.9 to 1.0 Å away from it. At a charge of +1, it has 5 O at 2.06 to 2.17 Å, and one Sn atom has moved 0.9 Å away from it. At a charge of +5, it has 4 O at 1.85 to 2.03 Å, and 2 Sn atoms have moved 1.0 to 1.1 Å away from it. At a charge of 0, with one unpaired electron and 54% of the atoms' spin on one Ta, it has 5 O at 2.09 to 2.17 Å, and one Sn atom has moved 0.9 Å away from it.", "At a charge of −1 a carrier has a wide orbital, which in so small a cell gains up to 0.14 eV too much by exchange with itself, so it may be bound that much less.", "Where Ta has a partly filled d or f shell, its levels are less sure, since its structures and spins are r²SCAN's, and a hybrid too can misplace such a shell. At a charge of +5 the correction for the cell's size is 1.6 eV. It takes the charge as a point, and hasn't been tested here at so high a charge, so what rests on that state is less sure than usual.", "The charge +4 is stable by only 0.04 eV, which is within this method's error, so it may not be stable at all. In such a compound of Ta, HSE06's gap may be too wide as well as too narrow, and the levels' depths err with it.", "The remaining notes are on the crystal's structure and ground state.", "The crystal's relaxation began in space group Cc with 18 atoms in the primitive cell, and ended within 0.03 Å of the higher symmetry of space group C2/c."]}, "run_times": {"this_property": ["Our DFT code, r²SCAN single point (18 atoms, 36 k-points): 8 s on 4 vCPUs (AMD EPYC).", "Our DFT code, HSE06 single point with band energies (18 atoms, 36 k-points, bands at 3 k-points): 67 s on 16 vCPUs (AMD EPYC).", "Our DFT code, r²SCAN single point with band energies (18 atoms, 100 k-points, bands at 4 k-points): 13 s on 4 vCPUs (AMD EPYC).", "Our DFT code, r²SCAN DFPT Γ-point phonons, permittivity and Born charges with their ground state (18 atoms, 72 k-points, further k-points of its own for the field's response): 49 s on 16 vCPUs (AMD EPYC).", "pydefect, finite-size charge corrections, 29 runs: 2 to 3 s each on 4 vCPUs (AMD EPYC), summing to 81 s.", "Its runs, timed or not, include those on the perfect crystal, and the semilocal search for the defect's structures."]}}